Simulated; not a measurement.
{"formula": "VPdAu", "space_group": "C2/c", "property": "magnetic moments under pressure", "method": {"name": "r²SCAN, from cells of slightly less and more volume with the shape and atoms relaxed, at 0 K", "program": "dft", "known_error": "In our tests of r²SCAN on three strongly magnetic metals, the net moment's fall with pressure was within 12% of the measured one in two of them, but three times too small in YFe₂, and in 29 crystals whose d ln m/d ln V was 1 or more, another meta-GGA found no magnetic order in half, and typically differed by a factor of two in the rest."}, "notes": ["r²SCAN can give V, Cr or Mn moments that are too large, or that the real metal lacks, and may then make it far too soft. In one test, on ten metals in which a third or more of the atoms were of those elements and had at least 1 μB, three bulk moduli were 24 to 43% below the measured ones, and the rest within 18%.", "The values leave out spin–orbit coupling.", "The remaining notes are on the crystal's structure and ground state.", "r²SCAN can give a metal moments that are too large, or that the real one lacks, and can choose the wrong order.", "r²SCAN's large moments on V made several metals' volumes over 5% too large in our tests."], "values": {"log_moment_slope_with_log_volume": 1.81, "hydrostatic_bulk_modulus_GPa": 153}, "structure": {"cell": {"a": 4.781, "b": 8.437, "c": 4.771, "beta": 105.8}, "sites": [["V", "4e", 0, 0.2472, 0.25], ["Pd", "4e", 0, 0.9131, 0.25], ["Au", "4e", 0, 0.5881, 0.25]], "relaxed_in": "r²SCAN", "starting_structure": "a calculated one from the Alexandria database"}, "ground_state": {"method": "r²SCAN", "program": "dft", "energy_above_hull_meV_per_atom": 0, "magnetic_order": "antiferromagnetic"}, "notes_on_the_results": {"notes": ["With 2% less and more volume (steps of 0.02 in ln V), and the shape and atoms relaxed, in the same magnetic order, the pressure changes by +3.23 and −2.88 GPa, which is a bulk modulus of 153 GPa. Each 1% of volume changes a by 0.27%, b by 0.34% and c by 0.25%, and the angles too.", "The integral of the spin density's size, which is 0.80 μB per atom, changes by −3.80% when squeezed and by +3.43% when stretched, so d ln m/d ln V is 1.81."]}, "run_times": {"this_property": ["r²SCAN relaxation in a fixed cell, 9 runs (12 atoms, 486 k-points, spin-polarised): from 15 s (1 step) to 55 s (3 steps) on 16 vCPUs (AMD EPYC), summing to 4.7 min."]}}